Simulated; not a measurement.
{"material": "amorphous C₉₁H₉ at 3.464 g/cm³", "family": "covalent amorphous films", "design": {"base": "C", "second": "H", "second_percent": 9, "third": null, "third_percent": 0, "fourth": null, "fourth_percent": 0, "packing": 105}, "nominal_atomic_percent": {"C": 91.0, "H": 9.0}, "method": "One cell of this glass, which learned potentials quenched from the melt and DFT then relaxed. One cell's values scatter about the glass's. Springs hindered gas molecules from forming while it was hot, and where there is Si they also hinder any O from bonding to C or H. The density is an input. So fast a quench leaves far more dangling bonds than a real film has, and the composition may really crystallise or unmix. VASP then calculated the cells in r²SCAN+rVV10 at one k-point, without spin. A cell counts as relaxed if no force is over 0.15 eV/Å. A learned potential proposes how the ions follow a strain or a field, and directions in which it slides are pinned. That can leave one cell's modulus a fifth too high. The moduli are Voigt's averages, an upper bound. Neighbours are counted within 0.4 Å of the sum of their covalent radii but not across four-membered rings, and their means are over the atoms other than hydrogen. The mean bond length averages each kind of bond's median, and leaves out bonds to hydrogen. The formation energy is from the elements' crystals and molecules, whose runs had their own cutoff and k-meshes, with no correction. The electrons' responses are plain r²SCAN's. The spectrum is of independent electrons on a finer mesh, with the empty bands raised by HSE06's shift. The index is at 633 nm, from ε∞ in a finite field, with that spectrum's dispersion. A defect's absorption can pull a cell's index below √ε∞.", "check_against_measurements": {"summary": "Against measurements on deposited films, at their measured densities, this method's mean error, and its root-mean-square error in a change, were: Young's modulus 15% high and 31% (9 cases, and 4 with no value); index 31% high and 76% (10 cases, and 7 with no value); dielectric constant κ 4% low and 23% (13 cases, and 1 with no value). Over amorphous materials of all sorts, they were 1% high and 2% for 50 bond lengths, and 1% high and 13% for 53 coordination numbers. The index did no better than predicting no change. No formation energy or thermal conductivity was compared.", "properties": {"Young's modulus": {"bar": "missed, with an error in a change of 31%, against a bar of 22% and 143% for predicting no change", "least_change_taken_as_resolved": "37%"}, "dielectric constant κ": {"bar": "missed, with an error in a change of 23%, against a bar of 15% and 40% for predicting no change", "least_change_taken_as_resolved": "27%"}, "mean bond length": {"bar": "missed, with an error in a change of 2.7% among films, against a bar of 2% and 22% for predicting no change", "least_change_taken_as_resolved": "4%"}, "mean coordination number": {"bar": "missed, with an error in a change of 13% (15% among films), against a bar of 10% and 69% for predicting no change", "least_change_taken_as_resolved": "17%"}}, "failed": {"refractive index": "an error in a change of 76%, against a bar of 3.5% and 18% for predicting no change"}}, "atoms_in_the_cell": {"C": 100, "H": 10}, "density_g_per_cm3": 3.464, "youngs_modulus_gpa": 906.6, "mean_coordination": 3.86, "mean_bond_length_angstrom": 1.493, "formation_energy_ev_per_atom": 0.592, "pressure_gpa": 50.366, "bulk_modulus_gpa": 506.826, "shear_modulus_gpa": 377.162, "failures": [], "structure_from_the_learned_potential": {"cubic_cell_side_angstrom": 8.342, "positions_angstrom": {"C": [[4.908, 5.382, 3.603], [7.36, 1.558, 4.339], [7.111, 2.646, 2.014], [2.552, 5.236, 4.335], [7.754, 3.483, 0.935], [0.845, 3.709, 5.118], [5.579, 1.908, 6.104], [4.111, 0.226, 2.868], [2.718, 0.182, 3.47], [7.684, 0.907, 0.446], [2.89, 2.612, 8.257], [4.023, 6.09, 2.733], [2.106, 1.622, 3.737], [6.458, 2.04, 7.315], [7.18, 0.114, 3.971], [7.287, 4.476, 4.046], [5.156, 6.022, 0.241], [6.195, 3.811, 4.849], [3.928, 7.093, 5.099], [0.514, 5.856, 2.483], [2.862, 5.447, 2.108], [7.724, 5.391, 8.015], [3.554, 8.184, 8.308], [7.559, 5.932, 1.801], [5.228, 1.942, 3.907], [1.791, 6.521, 1.863], [0.866, 4.442, 2.702], [2.356, 0.467, 6.084], [0.02, 1.271, 5.365], [4.408, 6.272, 6.243], [8.264, 7.846, 3.463], [6.196, 2.303, 4.866], [1.516, 2.443, 1.823], [3.812, 5.999, 4.176], [2.829, 0.563, 1.101], [1.02, 0.259, 7.223], [0.135, 3.681, 3.776], [1.2, 5.472, 6.764], [4.024, 1.249, 1.803], [8.008, 2.353, 3.245], [0.774, 7.681, 0.027], [0.856, 2.383, 5.792], [7.046, 7.119, 1.457], [3.717, 3.473, 0.845], [1.598, 6.666, 0.397], [1.604, 4.358, 0.414], [5.811, 5.865, 6.042], [6.312, 7.65, 4.654], [5.702, 4.747, 0.797], [4.997, 0.49, 6.297], [0.873, 5.45, 8.167], [6.667, 1.356, 1.507], [4.784, 0.732, 3.957], [3.602, 0.615, 6.974], [2.586, 7.761, 4.833], [8.085, 0.313, 6.459], [4.304, 2.788, 6.305], [4.801, 4.016, 6.96], [4.634, 7.29, 2.325], [3.774, 5.111, 6.938], [5.009, 3.624, 0.1], [0.816, 3.661, 1.421], [1.686, 6.542, 4.543], [5.1, 4.085, 3.881], [3.711, 5.692, 8.298], [5.266, 2.192, 8.24], [3.888, 1.973, 7.447], [4.825, 3.001, 3.141], [8.18, 8.079, 1.061], [3.838, 2.699, 2.16], [6.059, 4.461, 6.245], [2.393, 4.594, 6.635], [5.523, 7.186, 1.163], [2.025, 8.002, 2.227], [5.068, 8.277, 0.298], [1.911, 3.512, 7.618], [0.823, 1.453, 8.114], [6.635, 6.43, 5.066], [1.988, 1.681, 0.661], [2.904, 6.875, 8.082], [0.824, 1.578, 2.794], [5.514, 6.658, 7.231], [0.634, 0.157, 2.376], [2.56, 2.874, 2.837], [2.29, 4.466, 3.066], [2.207, 1.813, 5.309], [5.0, 8.138, 5.0], [7.146, 4.838, 0.901], [3.2, 2.894, 5.387], [3.017, 4.764, 0.866], [7.414, 4.409, 6.917], [5.274, 1.23, 0.962], [7.631, 3.109, 7.628], [2.355, 4.105, 5.277], [7.808, 5.679, 4.742], [0.145, 4.838, 5.898], [0.698, 2.648, 7.257], [5.785, 8.125, 7.364], [7.03, 0.651, 7.47], [0.366, 6.506, 3.815]], "H": [[1.257, 6.533, 6.652], [6.724, 0.642, 2.323], [7.423, 6.397, 7.771], [5.331, 4.746, 1.808], [2.684, 6.918, 7.037], [6.265, 3.207, 2.352], [7.899, 7.674, 6.068], [0.696, 0.626, 4.811], [6.873, 4.848, 3.127], [1.277, 6.477, 5.486]]}}, "structure_relaxed_by_dft": {"cubic_cell_side_angstrom": 8.342, "positions_angstrom": {"C": [[4.935, 5.387, 3.582], [7.368, 1.555, 4.346], [7.101, 2.65, 2.027], [2.564, 5.226, 4.332], [7.745, 3.496, 0.939], [0.848, 3.709, 5.126], [5.578, 1.911, 6.104], [4.091, 0.237, 2.867], [2.716, 0.19, 3.47], [7.684, 0.917, 0.438], [2.878, 2.617, 8.256], [4.02, 6.094, 2.728], [2.106, 1.626, 3.743], [6.459, 2.034, 7.315], [7.188, 0.116, 3.972], [7.295, 4.469, 4.051], [5.145, 6.016, 0.257], [6.204, 3.809, 4.855], [3.939, 7.097, 5.103], [0.521, 5.858, 2.48], [2.863, 5.444, 2.105], [7.71, 5.404, 8.009], [3.557, 8.188, 8.305], [7.566, 5.947, 1.79], [5.228, 1.924, 3.909], [1.792, 6.519, 1.871], [0.869, 4.441, 2.704], [2.355, 0.465, 6.095], [0.043, 1.256, 5.366], [4.412, 6.276, 6.251], [8.267, 7.84, 3.473], [6.201, 2.299, 4.866], [1.508, 2.445, 1.826], [3.825, 6.005, 4.17], [2.823, 0.56, 1.093], [1.034, 0.259, 7.229], [0.141, 3.68, 3.783], [1.193, 5.484, 6.765], [4.019, 1.252, 1.802], [8.009, 2.355, 3.252], [0.801, 7.698, 0.041], [0.866, 2.387, 5.804], [7.052, 7.138, 1.461], [3.712, 3.477, 0.835], [1.607, 6.658, 0.401], [1.595, 4.368, 0.415], [5.803, 5.855, 6.037], [6.336, 7.645, 4.692], [5.696, 4.738, 0.794], [4.992, 0.492, 6.3], [0.86, 5.466, 8.165], [6.662, 1.361, 1.5], [4.846, 0.692, 3.92], [3.607, 0.62, 6.975], [2.595, 7.76, 4.839], [8.097, 0.294, 6.46], [4.315, 2.784, 6.296], [4.795, 4.012, 6.959], [4.605, 7.3, 2.305], [3.77, 5.106, 6.942], [5.007, 3.619, 0.09], [0.81, 3.666, 1.424], [1.698, 6.535, 4.54], [5.121, 4.098, 3.871], [3.705, 5.692, 8.299], [5.253, 2.183, 8.232], [3.885, 1.981, 7.44], [4.754, 2.995, 3.195], [8.182, 8.096, 1.072], [3.828, 2.7, 2.147], [6.058, 4.458, 6.245], [2.39, 4.599, 6.632], [5.512, 7.187, 1.166], [2.022, 8.003, 2.23], [5.066, 8.273, 0.294], [1.901, 3.52, 7.619], [0.801, 1.463, 8.132], [6.64, 6.424, 5.074], [1.983, 1.688, 0.666], [2.906, 6.879, 8.08], [0.824, 1.584, 2.799], [5.508, 6.651, 7.233], [0.635, 0.162, 2.386], [2.555, 2.878, 2.831], [2.295, 4.452, 3.063], [2.201, 1.812, 5.311], [5.018, 8.131, 5.005], [7.134, 4.849, 0.901], [3.218, 2.888, 5.339], [3.01, 4.766, 0.863], [7.409, 4.412, 6.918], [5.268, 1.227, 0.96], [7.624, 3.111, 7.636], [2.35, 4.107, 5.273], [7.815, 5.671, 4.742], [0.141, 4.835, 5.898], [0.69, 2.653, 7.262], [5.789, 8.122, 7.361], [7.033, 0.641, 7.461], [0.372, 6.499, 3.818]], "H": [[1.219, 6.545, 6.661], [6.717, 0.642, 2.303], [7.401, 6.404, 7.756], [5.328, 4.706, 1.799], [2.666, 6.92, 7.042], [6.27, 3.226, 2.371], [7.938, 7.654, 6.061], [0.709, 0.636, 4.81], [6.88, 4.812, 3.121], [1.302, 6.464, 5.48]]}}, "run_times": ["melt and quenches on learned NEPs in LAMMPS, and an anneal on PET-MAD-S 1.6, 6 runs (108 to 110 atoms): 6,392 to 7,489 s each on 4 vCPUs (AMD EPYC).", "r²SCAN+rVV10 relaxation in VASP, 6 runs (108 to 110 atoms): 338 to 1,140 s each on 16 vCPUs (AMD EPYC).", "r²SCAN response to a field in VASP, with no result: 229 s on 16 vCPUs (AMD EPYC).", "r²SCAN+rVV10 elastic constants in VASP, 6 runs (108 to 110 atoms): 714 to 1,072 s each on 16 vCPUs (AMD EPYC, Intel Xeon).", "HSE06 levels in VASP, 4 runs (108 to 110 atoms): 62 to 284 s each on 16 vCPUs (AMD EPYC, Intel Xeon).", "r²SCAN optical spectrum in VASP, 4 runs (108 to 110 atoms): 209 to 346 s each on 16 vCPUs (AMD EPYC, Intel Xeon).", "r²SCAN response to a field in VASP, 3 runs (109 to 110 atoms): 272 to 1,125 s each on 16 vCPUs (AMD EPYC, Intel Xeon).", "r²SCAN+rVV10 force constants in VASP, 2 runs (109 to 110 atoms): 323 to 748 s each on 16 vCPUs (AMD EPYC, Intel Xeon).", "r²SCAN+rVV10 force constants in VASP, with no result: 341 s on 16 vCPUs (AMD EPYC)."]}